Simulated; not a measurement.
{"title": "A matched pair for the selective deposition of Mo: MoCl₅, with HCOOH as the inhibitor, on TiN(100) and on SiO₂", "precursor": "MoCl₅ [molybdenum pentachloride]", "inhibitor": "HCOOH [formic acid]", "co-reactant": "H₂ [hydrogen]", "series": ["Selective deposition: each precursor, after HCOOH [formic acid], on two surfaces. The first is bare TiN(100), and the second is amorphous SiO₂ with 4.1 OH per nm²", "Selective deposition: MoCl₅ [molybdenum pentachloride], after each inhibitor, on two surfaces. The first is bare TiN(100), and the second is amorphous SiO₂ with 4.1 OH per nm²"], "method": "Plane-wave PAW DFT, on periodic slabs. Learned potentials quenched any glass and proposed the poses and paths, and r²SCAN+rVV10 refined the lowest, so it gives the structures, bond lengths and charges. The other functionals' energies are single points on those structures, with hybrids only where the slab has a gap. A lower pose or path may exist, and only a few sorts of first reaction were searched. On a layer those were up to three sorts at what is left of the surface, and one attack on the inhibitor.", "known_errors": "Such calculations failed our test of whether they predict a measured selectivity. A kinetic rule, which we fixed beforehand, turned their energies into a call of growth on one surface, on the other, or with no selectivity. It was right for 22 of 50 published cases (44%), where always saying “no selectivity” is right for 25. Of the 25 selective cases it got 6 and had 3 backwards, and it called 9 of the other 25 selective. Where all the functionals agreed it was right for 19 of 38. On 24 further cases it got 11, as does that same guess. This tests the slabs, the energies and that rule together, and says nothing of any one energy's accuracy. The simpler comparisons of rates that are given here weren't tested themselves, and neither they nor the methods' agreement should be read as a forecast of whether or where a film grows. Each surface is one small, ideal patch, which is taken to stay as it is. A rate is that of the most reactive site that was found, however scarce, so a face with few such sites can seem as reactive as one with many. Steps, grain boundaries, dirt, later reactions, the precursor's decomposition in the gas and the growth of nuclei are left out, so a ratio of first steps' rates isn't a film's selectivity. This method's transition states missed our check against measurements: r²SCAN+rVV10 put 18 of 19, mostly of small molecules on silicon and metals, lower against the gas than experiments do, and was off by 0.38 eV on average (76% of their mean size, or 3.7 decades in a rate at 250 °C), and rev-vdW-DF2 by 0.30 eV (59%). A second check judged r²SCAN+rVV10's mean errors by pass marks that we fixed beforehand. Its measurements are mostly of small molecules, and its desorptions mostly of weakly bound ones, near 200 K. The 55 free-energy barriers to desorption from metals were 22% off, mostly too high, which passes, but is no better than guessing one value for all (rev-vdW-DF2 was 30% off, mostly too low, and misses). Without Au and Ag r²SCAN+rVV10's error is 32%, which would miss. The 31 on bare oxides and graphite were 18% off, which passes (rev-vdW-DF2 was 29% off, and misses). The 20 prefactors of desorption were 1.5 decades off, mostly too high, which only just passes, but is no better than guessing one value for all. The 16 free-energy barriers to a first reaction on metals were 26% off, mostly too low, which misses (rev-vdW-DF2 was 26% off, mostly too low, and misses). The 14 free-energy barriers to a layer's decomposition on metals were 51% off, mostly too high, which misses, and is no better than guessing one value for all (rev-vdW-DF2 was 50% off, and misses). The worst was four times too high, in a perfect layer that left its fragments no free site, and 3 more layers gave no value. The 10 chances that a precursor reacts at a collision were 4.2 decades off, too high in 8, which misses, and is no better than guessing one value for all (rev-vdW-DF2 was 4.0 decades off, too high in 8, and misses). About half of those references are our estimates from the dose that saturates a face, whereas the calculation is for its best site. The 12 chances that H₂ or CH₄ reacts at a collision with a metal were 1.6 decades off, too high in 12, which passes (rev-vdW-DF2 was 1.0 decades off, too high in 10, and passes). The 43 full layers' densities were 27% off, which misses. On metals the outcome was right for 42 of 43 molecules that react on heating, and 18 of 27 that leave whole, which misses. Another 5 of its slowest cases hadn't ended. No rate was checked for a precursor of Mo, Ru or Hf, on a native oxide, or for any precursor on a layer. The SiO₂ slab isn't in its lowest form. The values here count from the slab as it was prepared, unless they say otherwise.", "definitions": "Energies are electronic ones, in eV, with no zero-point term. A binding energy, a top and a reaction energy count from the surface and the molecule apart, and are negative where they lie lower. A reaction's top is its highest saddle, or what stands in for one, and its products may lie higher still. Its barrier is that top above the whole molecule's bound state, as it's given. No barrier was searched between that state and the gas or a path's start, so the desorption barrier is taken as the binding's size. A reaction's values are those of the site where its path was followed, and its product may lie lower at another. A table of the fastest reaction's rates takes each method's own fastest at each temperature. But on a layer each reaction's way in from the gas was followed too, and gives the top where it's the harder step. A layer's loss counts from the intact layer, with any co-reactant apart. It's that of one of the better-held molecules, so a weaker one may go sooner, and the last ones later. A method that has no value for it is given r²SCAN+rVV10's in the fates. Those and the uptakes are a freshly dosed layer's, before any co-reactant. A star marks what is bound to the surface, and ·H a molecule or ligand that has taken up a hydrogen.", "rates": {"about": "Rates are by transition-state theory, from each named method's energies on r²SCAN+rVV10's structures, with a value for each temperature. The spread is the range of the methods' logarithms. rev-vdW-DF2 and optB88-vdW are close kin, so their agreement shows little. Gases are ideal, with their translation, rigid rotation, symmetry number and spin. Calculated vibrations are r²SCAN+rVV10's harmonic ones, of the whole molecule and of the surface's light atoms that it engages. A small imaginary one counts as real, and any under 50 cm⁻¹ is raised to that. Vibrations from the clean face are r²SCAN+rVV10's harmonic ones for the same sort of state without the inhibitor, so they leave out any entropy that crowding takes. Estimated vibrations come from a rule of ours, which turns a gas's rigid motions into soft vibrations and is fitted to calculated ones, so their prefactors are only typical ones. On 919 calculated states, most of them outside that fit, it misses the free energy's thermal part by 12% on average (about 13-fold in a rate at 280 °C), and by far more with bulky ligands, so it's shifted to match a like calculated state where there is one. Every site is taken to cover 0.2 nm², to match the calculated one, to ignore its neighbours and to trap each molecule that strikes it while it's empty. Desorption follows from that by detailed balance. “At once” marks a constant over kT/h, about 10¹³ s⁻¹, where this theory fails and no spread is given. A reaction's rate is how fast an unreacted site is converted for good, if that were its only reaction. A product can fall back until its by-product leaves, or until a further step uses it up, which is assumed to take a second. Only the time that a site spends unreacted is counted, so a rate can exceed that step's. A layer's group that leaves as a molecule counts as lost only once it's in the gas. An H atom that splits off an arriving molecule on a metal is assumed not to return. The rate includes the wait for a molecule, so it can't exceed the collisions, and methods that all reach that limit may still differ on the barrier. Tunnelling, other conformers and a weakly bound molecule's free gliding are left out, so the spread isn't the whole error. These are single steps on an ideal face, and not rates of growth.", "celsius": [250, 400, 550], "pressures_Pa": {"precursor": 10, "inhibitor": 100, "co-reactant": 100}}, "surfaces": {"TiN(100)": {"is": "bare TiN(100)", "work_function_eV": {"r²SCAN+rVV10": 2.79}}, "SiO₂": {"is": "amorphous SiO₂ with 4.1 OH per nm²", "note": "This is one patch of 1.5 nm² of one glass, whose sites differ from each other and from other patches'. It has strained small rings, and hollows about 5 Å deep.", "slab's_band_edges_from_the_vacuum_eV": {"r²SCAN+rVV10": {"highest_filled": -8.15, "lowest_empty": -1.93}, "HSE06-D3(BJ)": {"highest_filled": -9.09, "lowest_empty": -1.75}}}}, "precursor_on_the_clean_surfaces": {"TiN(100)": {"whole_molecule": {"held_by": "4 bonds between its Cl and the face's Ti and 1 bond between its Mo and the face's N", "shortest_distances_Å": {"its Cl to the face's Ti": 2.42, "its Mo to the face's N": 2.23}, "its_most_stretched_bond": "Mo–Cl, by 10%", "bader_charge_of_the_bound_molecule_e": -1.43, "binding_energy_eV": {"r²SCAN+rVV10": -6.57, "rev-vdW-DF2": -5.69, "optB88-vdW": -5.89, "spread": "0.88 eV (13%)"}, "vibrations": "calculated", "desorption": {"log10_prefactor_per_second_at_400_C": 18.9, "log10_rate_constant_per_second": {"r²SCAN+rVV10": [-43.1, -29.3, -20.5], "rev-vdW-DF2": [-34.6, -22.7, -15.1], "optB88-vdW": [-36.6, -24.2, -16.4], "spread": [8.5, 6.6, 5.4]}}}, "fastest_reaction_by_r²SCAN+rVV10_at_400_C": {"equation": "MoCl₅ → MoCl₄* + Cl*", "doubts": ["Some of these results are doubtful; see the notes after them."], "sort": "scission of its Mo–Cl bond", "lengths_at_its_top_Å": {"Mo–Cl, parting": 3.46}, "bader_charge_of_the_gas's_atoms_at_its_end_e": -1.78, "reaction_energy_eV": {"r²SCAN+rVV10": -6.79, "rev-vdW-DF2": -5.97, "optB88-vdW": -6.19, "spread": "0.82 eV (12%)"}, "vibrations": "calculated", "log10_prefactor_per_second_at_400_C": 12.8, "notes_on_the_results": {"doubts": ["By r²SCAN+rVV10 at 400 °C its product mostly falls back, so its rate rests on the assumed further step, and would be higher if that is quicker."]}}}, "SiO₂": {"cell": "1.45 nm², 101 atoms before the gas, 1×1 k-points and 540 eV", "whole_molecule": {"held_by": "1 bond between its Mo and the face's O and 1 hydrogen bond between its Cl and the face's H", "shortest_distances_Å": {"its Mo to the face's O": 2.28, "its Cl to the face's H": 2.11}, "bader_charge_of_the_bound_molecule_e": -0.04, "binding_energy_eV": {"r²SCAN+rVV10": -1.08, "rev-vdW-DF2": -0.9, "optB88-vdW": -1.18, "HSE06-D3(BJ)": -1.15, "spread": "0.28 eV (26%)"}, "vibrations": "calculated", "desorption": {"log10_prefactor_per_second_at_400_C": 17.6, "log10_rate_constant_per_second": {"r²SCAN+rVV10": [8.3, 10.4, 11.7], "rev-vdW-DF2": [10.0, 11.7, 12.8], "optB88-vdW": [7.4, 9.7, 11.1], "HSE06-D3(BJ)": [7.6, 9.9, 11.3], "spread": [2.6, 2.0, 1.7]}}}, "fastest_reaction_by_r²SCAN+rVV10_at_400_C": {"equation": "O–H* + MoCl₅ → O–MoCl₄* + HCl", "doubts": ["Some of these results are doubtful; see the notes after them."], "sort": "exchange of its Cl with the face's O–H", "lengths_at_its_top_Å": {"O–H, parting": 1.83, "H–Cl, forming": 1.31, "Mo–O, forming": 1.96}, "reaction_energy_with_the_by_product_in_the_gas_eV": {"r²SCAN+rVV10": -0.2, "rev-vdW-DF2": -0.15, "optB88-vdW": -0.4, "HSE06-D3(BJ)": -0.35, "spread": "0.25 eV (125%)"}, "the_same_with_the_product_settled_to_a_lower_form_which_the_rates_do_not_use_eV": {"r²SCAN+rVV10": -0.67, "rev-vdW-DF2": -0.5, "optB88-vdW": -0.65, "HSE06-D3(BJ)": -0.72, "spread": "0.22 eV (33%)"}, "desorption_barrier_of_the_by_product_eV": {"r²SCAN+rVV10": 0.34, "rev-vdW-DF2": 0.31, "optB88-vdW": 0.4, "HSE06-D3(BJ)": 0.37, "spread": "0.09 eV (26%)"}, "vibrations": "calculated", "log10_prefactor_per_second_at_400_C": 13.3, "notes_on_the_results": {"doubts": ["Another proposed path, which might be lower, came to nothing in DFT."]}}, "other_reactions": [{"equation": "MoCl₅ → MoCl₄* + Cl*", "no_result": "DFT followed it, but its top, its product or its rate was unsound, so its values are left out. As calculated it wasn't clearly faster than those that are given, though it might be."}]}}, "inhibitor_on_the_clean_surfaces": {"TiN(100)": {"whole_molecule": {"held_by": "1 bond between its O and the face's Ti and 1 hydrogen bond between its H and the face's N", "shortest_distances_Å": {"its O to the face's Ti": 2.18, "its H to the face's N": 1.5}, "its_most_stretched_bond": "O–H, by 12%", "bader_charge_of_the_bound_molecule_e": -0.13, "binding_energy_eV": {"r²SCAN+rVV10": -1.17, "rev-vdW-DF2": -1.0, "optB88-vdW": -1.07, "spread": "0.17 eV (15%)"}, "vibrations": "calculated", "desorption": {"log10_prefactor_per_second_at_400_C": 16.9, "log10_rate_constant_per_second": {"r²SCAN+rVV10": [6.1, 8.5, 10.0], "rev-vdW-DF2": [7.7, 9.8, 11.0], "optB88-vdW": [7.1, 9.3, 10.7], "spread": [1.6, 1.3, 1.0]}}}, "fastest_reaction_by_r²SCAN+rVV10_at_400_C": {"equation": "HCOOH → O₂CH* + H*, by O–H scission, with the H going to the face's N", "doubts": ["Some of these results are doubtful; see the notes after them."], "sort": "scission of its O–H bond at the face's N", "lengths_at_its_top_Å": {"O–H, parting": 1.12, "H–N, forming": 1.43}, "bader_charge_of_the_gas's_atoms_at_its_end_e": -0.42, "reaction_energy_eV": {"r²SCAN+rVV10": -1.89, "rev-vdW-DF2": -1.58, "optB88-vdW": -1.7, "spread": "0.31 eV (16%)"}, "vibrations": "calculated", "log10_prefactor_per_second_at_400_C": 12.8, "notes_on_the_results": {"doubts": ["By r²SCAN+rVV10 at 400 °C its H could return within a second, so its rate holds only if that H is carried off."]}}, "other_reactions": [{"equation": "HCOOH → CHO₂* + H*, by C–H scission, on the face's metal atoms", "doubts": ["Some of these results are doubtful; see the notes after them."], "r²SCAN+rVV10": {"reaction_energy_eV": -0.68}, "notes_on_the_results": {"doubts": ["Its top has no imaginary vibration among the atoms that were moved, so it's very flat, or needs more of the face to move.", "Its reaction energy is that of a lower form of the product, to which no way was calculated."]}}]}, "SiO₂": {"cell": "1.45 nm², 101 atoms before the gas, 1×1 k-points and 540 eV", "whole_molecule": {"held_by": "2 hydrogen bonds between its O and the face's H and 1 hydrogen bond between its H and the face's O", "shortest_distances_Å": {"its O to the face's H": 1.73, "its H to the face's O": 1.77}, "bader_charge_of_the_bound_molecule_e": 0.01, "binding_energy_eV": {"r²SCAN+rVV10": -0.91, "rev-vdW-DF2": -0.85, "optB88-vdW": -0.94, "HSE06-D3(BJ)": -0.9, "ωB97M-V": -0.86, "spread": "0.09 eV (10%)"}, "vibrations": "calculated", "desorption": {"log10_prefactor_per_second_at_400_C": 17.1, "log10_rate_constant_per_second": {"r²SCAN+rVV10": [9.5, 11.2, 12.3], "rev-vdW-DF2": [10.2, 11.8, 12.7], "optB88-vdW": [9.3, 11.1, 12.1], "HSE06-D3(BJ)": [9.7, 11.3, 12.4], "ωB97M-V": [10.0, 11.6, 12.6], "spread": [0.9, 0.7, 0.6]}}}, "fastest_reaction_by_r²SCAN+rVV10_at_400_C": {"equation": "OH* + HCOOH → O₂CH* + H₂O", "doubts": ["Some of these results are doubtful; see the notes after them."], "sort": "condensation of its O–H with the face's O–H group", "lengths_at_its_top_Å": {"O–H, parting": 2.95, "Si–O, parting": 2.04, "H–O, forming": 0.96, "Si–O, forming": 1.71}, "reaction_energy_with_the_by_product_in_the_gas_eV": {"r²SCAN+rVV10": 0.1, "rev-vdW-DF2": 0.12, "optB88-vdW": 0.08, "HSE06-D3(BJ)": 0.09, "ωB97M-V": 0.07, "spread": "0.05 eV (50%)"}, "the_same_with_the_product_settled_to_a_lower_form_which_the_rates_do_not_use_eV": {"r²SCAN+rVV10": -0.04, "rev-vdW-DF2": -0.03, "optB88-vdW": -0.08, "HSE06-D3(BJ)": -0.06, "ωB97M-V": -0.05, "spread": "0.05 eV"}, "desorption_barrier_of_the_by_product_eV": {"r²SCAN+rVV10": 0.57, "rev-vdW-DF2": 0.52, "optB88-vdW": 0.57, "HSE06-D3(BJ)": 0.54, "ωB97M-V": 0.49, "spread": "0.08 eV (14%)"}, "vibrations": "calculated and estimated", "log10_prefactor_per_second_at_400_C": 12.0, "notes_on_the_results": {"doubts": ["A stretch of its way has no located saddle, and a higher one may lie there.", "Its top has no imaginary vibration among the atoms that were moved, so it's very flat, or needs more of the face to move."]}}, "other_reactions": [{"equation": "HCOOH → O₂CH* + H*, by O–H scission, opening one of the face's Si–O bonds", "doubts": ["Some of these results are doubtful; see the notes after them."], "r²SCAN+rVV10": {"reaction_energy_eV": -1.07}, "notes_on_the_results": {"doubts": ["At 400 °C its product mostly falls back.", "A path with a saddle 0.11 eV lower was passed over, for its poorer product or its other stages.", "Its reaction energy is that of a lower form of the product, to which no way was calculated."]}}]}}, "inhibitor_layers": {"TiN(100)": {"form": "a layer of CHO₂ from HCOOH, held by O–Ti bonds (HCOOH → CHO₂* + ½ H₂)", "doubts": ["Some of these results are doubtful; see the notes after them."], "molecules_in_the_cell": 10, "molecules_per_nm2": 5.6, "height_Å": 3.7, "bonds_to_the_face": {"O–Ti": {"for_each_molecule": 2.0, "mean_Å": 2.06}}, "share_of_the_face_hidden_from_above": 0.81, "widest_opening_from_above_Å": 1.7, "widest_opening_with_one_missing_Å": 2.9, "energy_of_adding_the_first_eV": {"r²SCAN+rVV10": -2.55, "rev-vdW-DF2": -2.24, "optB88-vdW": -2.39, "spread": "0.31 eV (12%)"}, "loss_by_heat": {"equation": "CHO₂* → H* + CO₂", "doubts": ["Some of these results are doubtful; see the notes after them."], "note": "In r²SCAN+rVV10 its top is crossed far faster than this, and the rate is set by the escape of what leaves.", "reaction_energy_with_the_by_product_adsorbed_eV": {"r²SCAN+rVV10": 2.14, "rev-vdW-DF2": 2.05, "optB88-vdW": 2.04, "spread": "0.10 eV (5%)"}, "reaction_energy_with_the_by_product_in_the_gas_eV": {"r²SCAN+rVV10": 2.91, "rev-vdW-DF2": 2.7, "optB88-vdW": 2.79, "spread": "0.21 eV (7%)"}, "vibrations": "calculated", "log10_rate_per_molecule_per_second": {"r²SCAN+rVV10": [-9.2, -3.4, 0.3], "rev-vdW-DF2": [-7.1, -1.8, 1.6], "optB88-vdW": [-8.0, -2.4, 1.1], "spread": [2.1, 1.6, 1.3]}, "notes_on_the_results": {"doubts": ["A stretch of its way has no located saddle, and a higher one may lie there."]}}, "loss_by_H₂": {"equation": "CHO₂* + H₂ → HCOOH + H*", "doubts": ["Some of these results are doubtful; see the notes after them."], "note": "In r²SCAN+rVV10 its top is crossed far faster than this, and the rate is set by the escape of what leaves.", "reaction_energy_with_the_by_product_adsorbed_eV": {"r²SCAN+rVV10": 1.64, "rev-vdW-DF2": 1.64, "optB88-vdW": 1.67, "spread": "0.03 eV (2%)"}, "reaction_energy_with_the_by_product_in_the_gas_eV": {"r²SCAN+rVV10": 2.87, "rev-vdW-DF2": 2.7, "optB88-vdW": 2.84, "spread": "0.17 eV (6%)"}, "vibrations": "calculated", "log10_rate_per_molecule_per_second": {"r²SCAN+rVV10": [-19.3, -13.1, -9.3], "rev-vdW-DF2": [-17.7, -11.9, -8.6], "optB88-vdW": [-19.0, -12.9, -9.2], "spread": [1.6, 1.2, 0.7]}, "notes_on_the_results": {"doubts": ["A stretch of its way has no located saddle, and a higher one may lie there."]}}, "notes_on_the_results": {"doubts": ["The program warned of the cell with 1 molecule (density in vacuum).", "The program warned of the cell with 2 molecules (density in vacuum).", "The program warned of the cell with 3 molecules (density in vacuum).", "The program warned of the cell with 4 molecules (density in vacuum).", "The program warned of the cell with 6 molecules (density in vacuum).", "The program warned of the cell with 7 molecules (density in vacuum).", "The program warned of the cell with 8 molecules (density in vacuum).", "The program warned of the cell with 9 molecules (density in vacuum).", "The program warned of the cell with 10 molecules (density in vacuum).", "The program warned of the cell with 11 molecules (density in vacuum).", "The program warned of the layer with a hole (density in vacuum)."]}}, "SiO₂": {"form": "a layer of CHO₂ from HCOOH, held by O–Si bonds, in place of some of the face's OH (HCOOH + OH* → CHO₂* + H₂O)", "molecules_in_the_cell": 6, "molecules_per_nm2": 4.1, "height_Å": 1.2, "bonds_to_the_face": {"O–Si": {"for_each_molecule": 1.0, "mean_Å": 1.65}}, "share_of_the_face_hidden_from_above": 0.53, "widest_opening_from_above_Å": 4.7, "widest_opening_with_one_missing_Å": 4.8, "energy_of_adding_the_first_eV": {"r²SCAN+rVV10": -0.04, "rev-vdW-DF2": -0.04, "optB88-vdW": -0.08, "HSE06-D3(BJ)": -0.06, "ωB97M-V": -0.05, "spread": "0.04 eV"}, "loss_by_H₂": {"equation": "CHO₂* + H₂ → HCOOH + H*", "doubts": ["Some of these results are doubtful; see the notes after them."], "reaction_energy_with_the_by_product_in_the_gas_eV": {"r²SCAN+rVV10": 0.97, "rev-vdW-DF2": 0.84, "optB88-vdW": 0.99, "HSE06-D3(BJ)": 0.83, "ωB97M-V": 0.93, "spread": "0.16 eV (16%)"}, "vibrations": "calculated", "log10_rate_per_molecule_per_second": {"r²SCAN+rVV10": [-7.6, -5.3, -3.8], "rev-vdW-DF2": [-8.2, -5.8, -4.2], "optB88-vdW": [-9.0, -6.4, -4.7], "HSE06-D3(BJ)": [-8.3, -5.9, -4.3], "ωB97M-V": [-9.5, -6.8, -5.1], "spread": [1.9, 1.5, 1.3]}, "notes_on_the_results": {"doubts": ["The layer is crowded, in that its weakest molecule gains 0.6 eV less than a lone one in r²SCAN+rVV10. Any one molecule's loss can relieve that, so a fast loss may only thin the layer."]}}, "notes_on_the_results": {"doubts": ["At 200 °C, with the inhibitor at 100 Pa and what it gives off at 0.1 Pa, this layer's free energy is about 0.8 eV a cell above that of a layer of 2 molecules, by r²SCAN+rVV10 and a lone molecule's thermal terms. So it would fill only with more of the inhibitor, or less of that gas."]}}}, "precursor_on_a_full_layer": {"TiN(100)": {"note": "These take the layer as given, though r²SCAN+rVV10 doesn't show it to stay at 550 °C.", "cell": "1.78 nm², with 200 atoms in the slab and its layer, 2×2 k-points and a cutoff of 540 eV", "doubts": ["Some of these results are doubtful; see the notes after them."], "whole_molecule": {"held_by": "the charge that it has traded with the surface, with no bond or hydrogen bond, going by distances", "shortest_distances_Å": {"its Cl to an inhibitor's H": 2.48}, "height_of_its_Mo_above_the_undisturbed_layer's_highest_heavy_atom_Å": 3.3, "bader_charge_of_the_bound_molecule_e": -0.75, "binding_energy_eV": {"r²SCAN+rVV10": -1.57, "rev-vdW-DF2": -1.12, "optB88-vdW": -1.35, "spread": "0.45 eV (29%)"}, "vibrations": "estimated", "desorption": {"log10_prefactor_per_second_at_400_C": 16.8, "log10_rate_constant_per_second": {"r²SCAN+rVV10": [3.0, 6.1, 8.1], "rev-vdW-DF2": [7.5, 9.6, 10.9], "optB88-vdW": [5.2, 7.9, 9.5], "spread": [4.5, 3.5, 2.8]}}}, "other_reactions": [{"equation": "MoCl₅ → MoCl₄* + Cl*", "doubts": ["Some of these results are doubtful; see the notes after them."], "r²SCAN+rVV10": {"reaction_energy_eV": 0.15}, "notes_on_the_results": {"doubts": ["It rises to its products, with no saddle.", "At 400 °C its product mostly falls back.", "Its product is a neutral MoCl₄ with no bond to the face or the layer, which could desorb. That wasn't calculated, so its rate isn't that of anything's staying, and leaves out any escape before that product falls back."]}}], "notes_on_the_results": {"doubts": ["The bound precursor is partly or wholly an ion, with no bond to the face or the layer. Such ions repel, so this binding holds only for about one to a cell, and doesn't show that they would fill the sites. No hybrid checked that transfer of charge, which semilocal functionals tend to overstate."]}}, "SiO₂": {"cell": "1.45 nm², with 113 atoms in the slab and its layer, 1×1 k-points and a cutoff of 540 eV", "not_searched": ["The layer leaves no site for exchange of its Cl with the face's O–H.", "The clean face's reaction MoCl₅ → MoCl₄* + Cl* wasn't searched here."], "whole_molecule": {"held_by": "bonding of its Mo to an inhibitor's O", "shortest_distances_Å": {"its Mo to an inhibitor's O": 2.26}, "height_of_its_Mo_above_the_undisturbed_layer's_highest_heavy_atom_Å": 1.3, "bader_charge_of_the_bound_molecule_e": -0.05, "binding_energy_eV": {"r²SCAN+rVV10": -0.96, "rev-vdW-DF2": -0.81, "optB88-vdW": -1.03, "HSE06-D3(BJ)": -0.96, "spread": "0.22 eV (23%)"}, "vibrations": "estimated", "desorption": {"log10_prefactor_per_second_at_400_C": 17.6, "log10_rate_constant_per_second": {"r²SCAN+rVV10": [8.9, 10.9, 12.1], "rev-vdW-DF2": [10.3, 12.0, 13.0], "optB88-vdW": [8.2, 10.3, 11.6], "HSE06-D3(BJ)": [8.9, 10.8, 12.0], "spread": [2.1, 1.7, 1.4]}}}, "fastest_reaction_by_r²SCAN+rVV10_at_400_C": {"equation": "[CHO₂]* + MoCl₅ → Cl* + [CHO₂]MoCl₄, where the inhibitor's group is in square brackets", "doubts": ["Some of these results are doubtful; see the notes after them."], "sort": "an attack at the O that anchors the inhibitor, with a ligand going to the face's Si", "lengths_at_its_top_Å": {"Mo–Cl, parting": 3.0, "O–Si, parting": 1.82, "Mo–O, forming": 2.71, "Cl–Si, forming": 2.24}, "reaction_energy_with_the_by_product_in_the_gas_eV": {"r²SCAN+rVV10": 0.06, "rev-vdW-DF2": 0.07, "optB88-vdW": 0.09, "HSE06-D3(BJ)": 0.18, "spread": "0.12 eV"}, "desorption_barrier_of_the_by_product_eV": {"r²SCAN+rVV10": 0.57, "rev-vdW-DF2": 0.38, "optB88-vdW": 0.7, "HSE06-D3(BJ)": 0.66, "spread": "0.32 eV (56%)"}, "vibrations": "estimated", "log10_prefactor_per_second_at_400_C": 13.2, "notes_on_the_results": {"doubts": ["Its saddle wasn't followed down to the reactants and the products.", "Its saddle is so flat that the precursor's and the reacting atoms' vibrations show no unstable mode, so it may be only a shoulder."]}}}}, "precursor_on_a_layer_with_one_molecule_missing": {"TiN(100)": {"note": "These take the layer as given, though r²SCAN+rVV10 doesn't show it to stay at 550 °C.", "cell": "1.78 nm², with 196 atoms in the slab and its layer, 2×2 k-points and a cutoff of 540 eV", "whole_molecule": {"held_by": "bonding of its Cl to the face's Ti", "shortest_distances_Å": {"its Cl to the face's Ti": 2.43}, "height_of_its_Mo_above_the_undisturbed_layer's_highest_heavy_atom_Å": 1.6, "bader_charge_of_the_bound_molecule_e": -1.19, "binding_energy_eV": {"r²SCAN+rVV10": -2.97, "rev-vdW-DF2": -2.09, "optB88-vdW": -2.43, "spread": "0.88 eV (30%)"}, "vibrations": "estimated", "desorption": {"log10_prefactor_per_second_at_400_C": 19.3, "log10_rate_constant_per_second": {"r²SCAN+rVV10": [-8.5, -2.3, 1.6], "rev-vdW-DF2": [-0.1, 4.3, 7.0], "optB88-vdW": [-3.3, 1.7, 4.9], "spread": [8.4, 6.6, 5.4]}}}, "reactions": "No further reaction was searched, since in the learned potential the precursor reacts freely with the face itself. The products of scission of its Mo–Cl bond didn't keep their bonds as DFT relaxed them."}, "SiO₂": {"cell": "1.45 nm², with 111 atoms in the slab and its layer, 1×1 k-points and a cutoff of 540 eV", "not_searched": ["The clean face's reaction MoCl₅ → MoCl₄* + Cl* wasn't searched here."], "whole_molecule": {"held_by": "bonding of its Mo to an inhibitor's O", "shortest_distances_Å": {"its Mo to an inhibitor's O": 2.29}, "height_of_its_Mo_above_the_undisturbed_layer's_highest_heavy_atom_Å": -0.5, "bader_charge_of_the_bound_molecule_e": -0.05, "binding_energy_eV": {"r²SCAN+rVV10": -0.98, "rev-vdW-DF2": -0.8, "optB88-vdW": -1.06, "HSE06-D3(BJ)": -1.01, "spread": "0.26 eV (27%)"}, "vibrations": "estimated", "desorption": {"log10_prefactor_per_second_at_400_C": 18.1, "log10_rate_constant_per_second": {"r²SCAN+rVV10": [8.7, 10.8, 12.1], "rev-vdW-DF2": [10.4, 12.1, 13.2], "optB88-vdW": [8.0, 10.2, 11.6], "HSE06-D3(BJ)": [8.4, 10.6, 11.9], "spread": [2.4, 1.9, 1.6]}}}, "other_reactions": [{"equation": "O–H* + MoCl₅ → O–MoCl₄* + HCl", "r²SCAN+rVV10": {"reaction_energy_with_the_by_product_in_the_gas_eV": 0.11}}]}}, "comparison": {"about": "These are calculated steps on ideal slabs, and no forecast of whether or where a film grows, even where the methods agree. A rule that we built on such steps called 22 of 50 published cases of selective deposition rightly (44%), where always saying “no selectivity” gets 25. What follows comes from the same states as the rates above. The precursor's uptake is how often an empty site gains it for at least a second. Where the bound molecule stays that long, every collision is assumed to count, less any that a calculated saddle before that state turns back. Otherwise it's the collisions times the chance of its likeliest reaction that leaves its central atom there. It has a range where a product can fall back or carry that atom off, or where the whole molecule, if it ignored its neighbours, would fill most sites but leaves within a second, as the further step that uses that state up takes a second or no time. Where r²SCAN+rVV10 has a by-product leave within that second, its calculated exit is the further step, and gives no range. By our own criterion the inhibitor stays where a lone molecule takes the layer's form within 100 s at 100 Pa, and then can't return to the gas within a second. A form that loses an H to a metal, or an acidic one to a bare metallic nitride's N or a metal's adsorbed O (whose hop to the metal is assumed), stays instead unless it's over 0.2 eV uphill in free energy, with that H adsorbed or gone as H₂ at 0.1 Pa, and always where we lack the H's energy. The layer is then taken to be complete, unless heat removes one of its molecules, or takes one over the top of a scission on a metal (other than a β hydrogen's), within a second, which may only thin it, and the precursor then has no rate. Nor has it where a form that wouldn't last crosses such a top, or loses one of two fragments other than H, sooner than it returns to the gas. Otherwise, where no form stays the surface is taken to be clean, though a few molecules may still break there, and where only another form does, whose layer wasn't calculated, the precursor has no rate. A layer is full by our own cut-off on what a further molecule gains, and a missing molecule's site is as it was before the inhibitor came. Further bonds, cross-links and reactions of a molecule's leftover ligands are left out, and only a few sorts of loss were searched. A form that has given off a by-product is assumed not to return, though on a hydroxylated oxide it might, by taking a neighbouring OH's proton.", "the_inhibitor's_fate": {"TiN(100)": {"r²SCAN+rVV10": ["stays", "stays", "thins or decomposes"], "rev-vdW-DF2": ["stays", "stays", "thins or decomposes"], "optB88-vdW": ["stays", "stays", "thins or decomposes"]}, "SiO₂": {"note": "These leave out its decomposition, which has no calculated rate.", "r²SCAN+rVV10": ["stays but may not fill its layer", "stays but may not fill its layer", "stays but may not fill its layer"], "rev-vdW-DF2": ["stays but may not fill its layer", "stays but may not fill its layer", "stays but may not fill its layer"], "optB88-vdW": ["stays but may not fill its layer", "stays but may not fill its layer", "stays"], "HSE06-D3(BJ)": ["stays but may not fill its layer", "stays but may not fill its layer", "stays but may not fill its layer"], "ωB97M-V": ["stays but may not fill its layer", "stays but may not fill its layer", "stays but may not fill its layer"]}}, "log10_of_the_precursor's_uptake_on_TiN(100)_over_that_on_SiO₂": {"without the inhibitor": {"r²SCAN+rVV10": [1.0, 1.8, 2.2], "rev-vdW-DF2": [2.0, 2.5, 2.8], "optB88-vdW": [0.0, 0.4, 1.0], "spread": [2.0, 2.1, 1.8]}}, "at_400_C": {"the inhibitor": "By r²SCAN+rVV10, on TiN(100) the inhibitor stays, and on SiO₂ it stays but may not fill its layer. On TiN(100) the layer's form lasts only if the H that it loses is carried off. On SiO₂ the full layer's free energy is about 0.5 eV a cell above that of 2 of its 6 molecules, with its by-product at 0.1 Pa, so it may not fill. On SiO₂ no rate is given for the layer's loss by heat.", "without the inhibitor": "By r²SCAN+rVV10, on TiN(100) the precursor binds by 6.6 eV and stays, and is assumed to be taken up at every collision, which is an upper limit, as any barrier on its way in is left out. On SiO₂ the precursor is taken up by reacting (O–H* + MoCl₅ → O–MoCl₄* + HCl), at about 10^2 s⁻¹. On SiO₂ that reaction may have an easier way than the one that is given, so the rate may be too low. Its calculated uptake is at least tenfold faster on TiN(100) by r²SCAN+rVV10 and rev-vdW-DF2, but within tenfold on the two by optB88-vdW. It's over 1 s⁻¹ on both by all 3 methods."}}, "run_times": {"about": "Measured hours of all the calculations that this pair draws on, most of which other records share. A card is a GPU.", "programs": ["dft", "dft", "PET-MAD-S 1.6.0", "dft-python", "simple-dftd3 1.7"], "r²SCAN+rVV10": {"core_hours": 1512.94}, "rev-vdW-DF2": {"core_hours": 166.56}, "optB88-vdW": {"core_hours": 143.85}, "HSE06-D3(BJ)": {"core_hours": 55.33, "card_hours": 0.13}, "ωB97M-V": {"core_hours": 52.05, "card_hours": 0.11}, "searches, and other runs": {"core_hours": 579.03, "card_hours": 0.3}}}